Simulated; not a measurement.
{"formula": "Zn2MoO4(TeO3)", "space_group": "P2_1", "property": "point defect", "of": {"defect": "N on O's site", "site": ["O", "2a", 0.4966, 0.1096, 0.7337]}, "method": {"name": "HSE06 supercell at one k-point, with the atoms held where r²SCAN left them after a search in PBEsol, and corrected for its size", "program": "VASP 6.6.1, with our DFT code for the band gap and the permittivities, and pydefect 0.10.1 for the correction"}, "notes": ["Only the nearest neighbours are listed, so longer bonds may be left out.", "In such a compound of Mo, HSE06's gap may be too wide as well as too narrow, and the levels' depths err with it.", "The remaining notes are on the crystal's structure and ground state.", "In a wide-gap oxide of Ti, V, Nb, Ta, Mo or W, the gap in r²SCAN is typically 0 to 15% below the measured edge of absorption, by our tests."], "caution": "Some of these results are doubtful; see the notes after them.", "structure": {"cell": {"a": 5.163, "b": 8.43, "c": 7.267, "beta": 99.53}, "sites": [["Zn", "2a", 0.0233, 0, 0.2616], ["Zn", "2a", 0.4476, 0.176, 0.9859], ["Mo", "2a", 0.4227, 0.67, 0.4832], ["Te", "2a", 0.0141, 0.8886, 0.8574], ["O", "2a", 0.1882, 0.346, 0.954], ["O", "2a", 0.2057, 0.6972, 0.8689], ["O", "2a", 0.2212, 0.5204, 0.5522], ["O", "2a", 0.2454, 0.8484, 0.4473], ["O", "2a", 0.2522, 0.9891, 0.0487], ["O", "2a", 0.2872, 0.1935, 0.3453], ["O", "2a", 0.4966, 0.1096, 0.7337]], "relaxed_in": "r²SCAN", "starting_structure": "a measured one from the Crystallography Open Database"}, "values": {"host_band_gap_eV": 4.8, "stable_charges": null, "transition_levels": [{"charges": "+3/+2", "above_valence_band_eV": 1.18, "below_conduction_band_eV": 3.62}, {"charges": "+2/0", "above_valence_band_eV": null, "below_conduction_band_eV": null}, {"charges": "0/-1", "above_valence_band_eV": 1.66, "below_conduction_band_eV": 3.14}]}, "ground_state": {"method": "r²SCAN", "program": "our DFT code", "energy_above_hull_meV_per_atom": 0, "magnetic_order": "none"}, "notes_on_the_results": {"notes": ["Charges from +3 to −1 were calculated, in a supercell of 66 atoms whose images lie 9.6 Å apart. There, at one mean-value k-point, away from Γ, VASP relaxed 18 defect structures with PBEsol, and then, with r²SCAN, the best at each charge that the defect held. A relaxation stops, often at its first step in the second functional, once it is predicted to gain under 4 meV more in the first or 8 meV in the second, and that gain is counted. One that runs out of steps may have up to 50 meV left. The size correction (after Kumagai and Oba) uses a static permittivity of 9.0 to 11.9 by axis. Of three sites it is on the one that is lowest at a charge of −1, by 0.02 and 0.27 eV in PBEsol. Its other charges were started only there, and on another site its levels may differ. Of the seven sites that O has, only three were calculated.", "VASP then ran HSE06 on five of the defect's structures and on the perfect cell, with the atoms held. Those are the states that were stable in r²SCAN or might become so, and the hybrid hasn't tested any other charge. The valence-band top is the perfect cell's highest level, moved by r²SCAN's step from its k-point to the true top, and the gap of 4.8 eV is HSE06's by our DFT code. These values leave out spin–orbit coupling, which hardly changes the ground state's gap.", "At a charge of +1 it was run only without spin, between two states that have spin. So a lower state there may have been missed, and the level that skips it isn't settled.", "As the Fermi level rises through the gap, the defect's charge seems to go from +3 to +2, then 0, then −1. (+3/+2) lies 1.18 eV above the valence-band top and 3.62 eV below the conduction-band bottom. (+2/0) isn't settled, and came out 1.63 eV above the valence-band top and 3.17 eV below the conduction-band bottom. It takes more than one electron at once, but there the charge +1 lies 0.08 eV higher, so near that a negative U isn't shown. (0/−1) lies 1.66 eV above the valence-band top and 3.14 eV below the conduction-band bottom.", "Counting from the valence-band top, the study from r²SCAN's energies, in the same gap, has (+3/+2) at 0.97 eV; (+2/+1) at 1.32 eV; (+1/0) at 1.45 eV; (0/−1) at 1.69 eV.", "At a charge of −1, it has 1 Mo at 1.73 Å and 1 Zn at 1.91 Å, where O had 1 Mo at 1.77 Å and 1 Zn at 1.97 Å. At a charge of 0, with one unpaired electron and 64% of the atoms' spin on one N, it has 1 Mo at 1.83 Å and 1 Zn at 1.94 Å, where O had 1 Mo at 1.77 Å and 1 Zn at 1.97 Å. At a charge of +2, with one unpaired electron and 81% of the atoms' spin on one N and one O, it has 1 O at 1.36 Å and 1 Mo at 1.95 Å, where O had 1 Mo at 1.77 Å and 1 Zn at 1.97 Å (of which 1 Zn is now 4.19 Å away), and lies 1.9 Å off the site, and one Mo atom has moved 0.9 Å away from the defect's site. At a charge of +3, it has 2 O at 1.44 Å, where O had 1 Mo at 1.77 Å and 1 Zn at 1.97 Å (of which 1 Zn is now 4.01 Å away and 1 Mo is now 2.05 Å away), and lies 1.7 Å off the site, and one Mo atom has moved 0.8 Å away from the defect's site.", "At a charge of −1, HSE06 leaves a force of 1.4 eV/Å, net of any in the perfect cell, on an atom, so that state might gain up to some tenths of an eV by relaxing."], "on_the_method": {"known_error": "Only two deep acceptors' levels were checked, which were 0.06 and 0.13 eV deeper than measured."}}, "run_times": {"this_property": ["Our DFT code, r²SCAN single point (22 atoms, 36 k-points): 15 s on 4 vCPUs (AMD EPYC).", "Our DFT code, HSE06 single point with band energies (22 atoms, 20 k-points, bands at 1 k-point): 78 s on 16 vCPUs (AMD EPYC).", "Our DFT code, r²SCAN single point with band energies (22 atoms, 72 k-points, bands at 4 k-points): 12 s on 16 vCPUs (AMD EPYC).", "Our DFT code, r²SCAN DFPT Γ-point phonons, permittivity and Born charges with their ground state (22 atoms, 36 k-points, further k-points of its own for the field's response): 92 s on 16 vCPUs (AMD EPYC).", "pydefect, finite-size charge corrections, 23 runs: 2 to 3 s each on 4 vCPUs (AMD EPYC), summing to 54 s.", "Its runs, timed or not, include those on the perfect crystal, and the semilocal search for the defect's structures."]}}